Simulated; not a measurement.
{"formula": "Sc3PtSn3", "space_group": "C2/m", "property": "optical response and colour of a metal", "method": {"name": "r²SCAN", "program": "dft", "known_error": "In our tests on 21 metals, its reflectance near 633 nm missed the measured one by 4 percentage points in the median, but by 19 to 28 in copper, TiN and AuAl₂, and in an earlier test by 38 in VN."}, "notes": ["The spectrum is that of independent particles, without local fields or spin–orbit coupling. The free electrons' damping isn't calculated, but taken as 0.1 eV. The transitions between bands are smeared by 0.1 eV, and their lifetimes, which would smooth peaks and dips, are left out.", "A reflectance is a flat surface's at normal incidence, and the colour is that of its mirror reflection in daylight. They and ε are means over polarisations. The film is free-standing and has that mean ε, and the sunlight is AM1.5G. The sphere is far smaller than the wavelength, and a value for a range is a mean over photon energy.", "The lowest plasmon is taken as the first energy at which ε₁ rises through zero with an ε₂ under 2, or under 5 if that zero is sharp. The strongest peak of energy loss can lie far higher. Over 8 eV ε₁ often grazes zero, so the plasmon can be many eV wide, and another zero could have counted. Its energy hasn't been tested against measurement."], "values": {"unscreened_plasma_energy_of_free_electrons_eV": 2.33, "least_unscreened_plasma_energy_over_polarisations_eV": 1.82, "polarisation_of_plasmon_and_onset": "in the direction in which the crystal conducts best", "lowest_plasmon_eV": 14.32, "interband_onset_eV": null, "reflectance_percent": {"450 nm": 46, "550 nm": 48, "633 nm": 47, "650 nm": 47}, "permittivity_at_633_nm": {"ε1": 5.1, "ε2": 17}, "interband_ε2": {"0.5 eV": 66, "0.75 eV": 49, "1 eV": 22, "1.25 eV": 20, "1.5 eV": 19, "2 eV": 17, "3 eV": 14, "5 eV": 10}, "colour_CIELAB": {"L*": 74, "a*": -2, "b*": 1, "C*": 2}, "sunlight_absorbed_by_an_opaque_piece_percent": 48, "daylight_through_a_10_nm_film_percent": 26, "width_of_hyperbolic_range_eV": 0.0, "absorption_of_a_small_sphere_in_water_um2_per_um3": {"400 to 700 nm": 14, "700 to 1350 nm": 6.5}, "mean_interband_ε2_from_800_to_2500_nm": 32}, "structure": {"cell": {"a": 10.613, "b": 4.263, "c": 14.527, "beta": 108.95}, "sites": [["Sc", "4i", 0.0088, 0, 0.3718], ["Sc", "4i", 0.0977, 0, 0.9281], ["Sc", "4i", 0.2236, 0, 0.238], ["Pt", "4i", 0.2686, 0, 0.6281], ["Sn", "4i", 0.3559, 0, 0.4669], ["Sn", "4i", 0.3676, 0, 0.9226], ["Sn", "4i", 0.5024, 0, 0.7739]], "relaxed_in": "r²SCAN", "starting_structure": "a guess, made by putting other elements into a known structure and scaling its cell"}, "ground_state": {"method": "r²SCAN", "program": "dft", "energy_above_hull_meV_per_atom": 76, "magnetic_order": "none"}, "notes_on_the_results": {"notes": ["The free electrons' plasma energy is 2.33 eV (2.7 at 4° from a, 2.4 along b and 1.8 nearly perpendicular to the ab plane). The plasmon is given for light polarised in the direction in which the crystal conducts best. That polarisation's ε₁ first rises through zero at 0.62 eV, but with an ε₂ of 52 that is too damped to count as a plasmon. The lowest zero that is sharp, or has little loss, is the plasmon at 14.32 eV.", "For light polarised in the direction in which the crystal conducts best, the ε₂ of the transitions between bands is already over 1 at 0.3 eV, the lowest energy that is looked at, so no onset is given. A clear window, in which it stays under 1 just above the plasmon, is looked for only where the plasmon lies under 5 eV.", "At 633 nm, depending on the polarisation, the reflectance runs from 45 to 48%, a contrast of 3 points.", "The absorption of a small sphere of it in water has no strong, clear peak between 0.5 and 5 eV, but rises to 51 μm² per μm³ by 5 eV. The sphere's plasmon needs ε₁ near −3.5 and a small ε₂.", "From 3.47 eV to 4.92 eV, ε₁ is negative for one polarisation and positive for another, and that is the widest of several such stretches. But to count as hyperbolic it has to be larger in size than ε₂ in both, and no such range is 0.05 eV wide. Within that stretch it comes nearest at 4.12 eV, where ε is −2.7 + 13i at 33° from c and 2.6 + 12i at 15° from a."]}, "run_times": {"this_property": ["r²SCAN single point with independent-particle optics (14 atoms, 225 k-points, 222 bands, k·p interpolation between the k-points): 79 s on 16 vCPUs (AMD EPYC)."]}}